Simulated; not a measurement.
{"formula": "TaGe2", "space_group": "P6_222", "property": "electric field gradients and quadrupole couplings", "method": {"name": "r²SCAN", "program": "dft", "known_error": "In our tests on 74 crystals, 83 quadrupole couplings of various elements lay typically 10% from the measured ones, and within 25% four times in five, though small ones can be far off."}, "notes": ["The gradients are for atoms at rest. Vzz is the tensor's principal value of largest size. A coupling is the size of eQVzz/h, for the isotope's tabulated quadrupole moment Q (Stone, IAEA, INDC(NDS)-0833, 2021).", "Spin–orbit coupling is left out, which can move the gradients at and beside Ta. In our tests it moved some heavy elements' by next to nothing, and Bi's in Bi₂Se₃ by over half."], "caution": "Some of these results are doubtful; see the notes after them.", "values": {"sites": {"Ta": {"Vzz_1e21_V_per_m2": 5.16, "asymmetry": 0.64, "isotope": "181Ta", "quadrupole_coupling_size_MHz": 396, "highest_NQR_line_MHz": 81.1}, "Ge": {"Vzz_1e21_V_per_m2": -9.37, "asymmetry": 0.63, "Vzz_axis": "at 66° to its shortest bond (to Ge)", "isotope": "73Ge", "quadrupole_coupling_size_MHz": 44.4, "highest_NQR_line_MHz": 7.15}}}, "structure": {"cell": {"a": 4.973, "c": 6.737}, "sites": [["Ta", "3c", 0.5, 0, 0], ["Ge", "6i", 0.1634, 0.3268, 0]], "relaxed_in": "r²SCAN", "starting_structure": "a measured one from the Crystallography Open Database"}, "ground_state": {"method": "r²SCAN", "program": "dft", "energy_above_hull_meV_per_atom": 26, "magnetic_order": "none"}, "notes_on_the_results": {"notes": ["By Löwdin's projections, Ge's p orbital along the axis of Vzz holds 1.01 electrons, and the two across it 0.87 each on average. These counts move charge from anions to cations, so they compare only between sites with like neighbours, and to about 0.03 electron. So small an imbalance says little about the gradient.", "At Ta, a coarser mesh of k-points may change the gradient by up to a quarter, or by 0.04 × 10²¹ V/m² where it is small."]}, "run_times": {"this_property": ["r²SCAN single point with electric field gradients (9 atoms, 3,468 k-points): 11 s on 16 vCPUs (AMD EPYC).", "r²SCAN single point with electric field gradients (9 atoms, 1,690 k-points): 23 s on 4 vCPUs (AMD EPYC).", "r²SCAN single point (9 atoms, 800 k-points): 17 s on 4 vCPUs (AMD EPYC).", "Together these used 5.6 vCPU-minutes."]}}